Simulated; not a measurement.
{"series": "dissociative adsorption, as the cover of the other sites changes (reaction: SiHCl₃(g) → SiHCl₂* + Cl*; crystal: Si; face: (001)-2×1; at the two atoms of one dimer (bare Si and bare Si))", "what_changes": "the cover of the other sites", "about": "These values are gathered from the members' own records, and the series may have further members that aren't given here. A pair of members is compared in the methods that have both. The methods disagree on it if two put it in opposite orders, each by more than any stated margin, and it's otherwise too close to tell if one is within that margin. Signs are counted likewise. A percentage is null where the mean size is within the margin. Agreement between methods doesn't show that they're right.", "quantities": [{"quantity": "the barrier from the lowest earlier minimum on the surface to the saddle, in eV", "methods_and_checks": ["Plane-wave PAW DFT on slabs in the DFT code, with no zero-point terms. A learned potential proposed the structures, r²SCAN+rVV10 converged them, and any other method is a single point on those. This sort of step missed our check against measurements. Against 3 measured activation energies of hydrides' and HCl's sticking on Si(001) and Ge(001), with zero-point terms added and the lowest of our mechanisms for each, r²SCAN+rVV10 was off by 0.33 eV on average (98% of their mean size), and too low in each. On the same structures the error was 0.26 eV (77%) in HSE06-D3(BJ), 0.21 eV (62%) in rev-vdW-DF2, 0.19 eV (57%) in RPBE. An apparent activation energy of sticking is only a rough measure of the saddle's energy from the gas. RPBE has no dispersion term, so can put a state that dispersion binds, as it does a large adsorbed molecule, far too high. The methods' agreement is therefore also counted without it. A value “on a cluster” is a hybrid's on the slab, corrected to the named method on a cluster that is cut from it, and so isn't independent of that hybrid's."], "members": [{"member": "Br", "r²SCAN+rVV10": 0.32, "HSE06-D3(BJ)": 0.27, "rev-vdW-DF2": 0.31, "RPBE": 0.38, "ωB97M-V on a cluster": 0.42}, {"member": "Cl", "r²SCAN+rVV10": 0.29, "HSE06-D3(BJ)": 0.26, "rev-vdW-DF2": 0.3, "RPBE": 0.35, "ωB97M-V on a cluster": 0.4}, {"member": "H", "r²SCAN+rVV10": 0.18, "HSE06-D3(BJ)": 0.14, "rev-vdW-DF2": 0.19, "RPBE": 0.27, "ωB97M-V on a cluster": 0.2}], "agreement": {"margin": 0.03, "all methods but RPBE and ωB97M-V on a cluster": {"on_each_member's_sign": {"agree": 3, "disagree": 0}, "on_each_pair's_order": {"agree": 2, "disagree": 0, "too_close_to_tell": 1}}, "all methods": {"on_each_member's_sign": {"agree": 3, "disagree": 0}, "on_each_pair's_order": {"agree": 2, "disagree": 0, "too_close_to_tell": 1}}, "HSE06-D3(BJ) against r²SCAN+rVV10": {"on_each_member's_sign": {"agree": 3, "disagree": 0}, "on_each_pair's_order": {"agree": 2, "disagree": 0, "too_close_to_tell": 1}, "mean_difference": -0.04, "mean_absolute_difference_as_percent_of_the_mean_size": 15.2, "mean_absolute_difference_in_changes_between_members_as_percent_of_their_mean_size": 14.3}, "rev-vdW-DF2 against r²SCAN+rVV10": {"on_each_member's_sign": {"agree": 3, "disagree": 0}, "on_each_pair's_order": {"agree": 2, "disagree": 0, "too_close_to_tell": 1}, "mean_difference": 0.00333, "mean_absolute_difference_as_percent_of_the_mean_size": 3.8, "mean_absolute_difference_in_changes_between_members_as_percent_of_their_mean_size": 14.3}, "RPBE against r²SCAN+rVV10": {"on_each_member's_sign": {"agree": 3, "disagree": 0}, "on_each_pair's_order": {"agree": 2, "disagree": 0, "too_close_to_tell": 1}, "mean_difference": 0.07, "mean_absolute_difference_as_percent_of_the_mean_size": 26.6, "mean_absolute_difference_in_changes_between_members_as_percent_of_their_mean_size": 21.4}, "ωB97M-V on a cluster against r²SCAN+rVV10": {"on_each_member's_sign": {"agree": 3, "disagree": 0}, "on_each_pair's_order": {"agree": 2, "disagree": 0, "too_close_to_tell": 1}, "mean_difference": 0.0767, "mean_absolute_difference_as_percent_of_the_mean_size": 29.1, "mean_absolute_difference_in_changes_between_members_as_percent_of_their_mean_size": 64.3}}}, {"quantity": "the largest rise on the whole way from the reactants to the products, any desorption included, in eV", "methods_and_checks": ["Plane-wave PAW DFT on slabs in the DFT code, with no zero-point terms. A learned potential proposed the structures, r²SCAN+rVV10 converged them, and any other method is a single point on those. This sort of step missed our check against measurements. Against 3 measured activation energies of hydrides' and HCl's sticking on Si(001) and Ge(001), with zero-point terms added and the lowest of our mechanisms for each, r²SCAN+rVV10 was off by 0.33 eV on average (98% of their mean size), and too low in each. On the same structures the error was 0.26 eV (77%) in HSE06-D3(BJ), 0.21 eV (62%) in rev-vdW-DF2, 0.19 eV (57%) in RPBE. An apparent activation energy of sticking is only a rough measure of the saddle's energy from the gas. RPBE has no dispersion term, so can put a state that dispersion binds, as it does a large adsorbed molecule, far too high. The methods' agreement is therefore also counted without it. A value “on a cluster” is a hybrid's on the slab, corrected to the named method on a cluster that is cut from it, and so isn't independent of that hybrid's."], "members": [{"member": "Br", "r²SCAN+rVV10": 0.32, "HSE06-D3(BJ)": 0.27, "rev-vdW-DF2": 0.31, "RPBE": 0.75, "ωB97M-V on a cluster": 0.42}, {"member": "Cl", "r²SCAN+rVV10": 0.29, "HSE06-D3(BJ)": 0.26, "rev-vdW-DF2": 0.3, "RPBE": 0.58, "ωB97M-V on a cluster": 0.4}, {"member": "H", "r²SCAN+rVV10": 0.18, "HSE06-D3(BJ)": 0.14, "rev-vdW-DF2": 0.19, "RPBE": 0.43, "ωB97M-V on a cluster": 0.2}], "agreement": {"margin": 0.03, "all methods but RPBE and ωB97M-V on a cluster": {"on_each_member's_sign": {"agree": 3, "disagree": 0}, "on_each_pair's_order": {"agree": 2, "disagree": 0, "too_close_to_tell": 1}}, "all methods": {"on_each_member's_sign": {"agree": 3, "disagree": 0}, "on_each_pair's_order": {"agree": 2, "disagree": 0, "too_close_to_tell": 1}}, "HSE06-D3(BJ) against r²SCAN+rVV10": {"on_each_member's_sign": {"agree": 3, "disagree": 0}, "on_each_pair's_order": {"agree": 2, "disagree": 0, "too_close_to_tell": 1}, "mean_difference": -0.04, "mean_absolute_difference_as_percent_of_the_mean_size": 15.2, "mean_absolute_difference_in_changes_between_members_as_percent_of_their_mean_size": 14.3}, "rev-vdW-DF2 against r²SCAN+rVV10": {"on_each_member's_sign": {"agree": 3, "disagree": 0}, "on_each_pair's_order": {"agree": 2, "disagree": 0, "too_close_to_tell": 1}, "mean_difference": 0.00333, "mean_absolute_difference_as_percent_of_the_mean_size": 3.8, "mean_absolute_difference_in_changes_between_members_as_percent_of_their_mean_size": 14.3}, "RPBE against r²SCAN+rVV10": {"on_each_member's_sign": {"agree": 3, "disagree": 0}, "on_each_pair's_order": {"agree": 2, "disagree": 0, "too_close_to_tell": 1}, "mean_difference": 0.323, "mean_absolute_difference_as_percent_of_the_mean_size": 122.8, "mean_absolute_difference_in_changes_between_members_as_percent_of_their_mean_size": 128.6}, "ωB97M-V on a cluster against r²SCAN+rVV10": {"on_each_member's_sign": {"agree": 3, "disagree": 0}, "on_each_pair's_order": {"agree": 2, "disagree": 0, "too_close_to_tell": 1}, "mean_difference": 0.0767, "mean_absolute_difference_as_percent_of_the_mean_size": 29.1, "mean_absolute_difference_in_changes_between_members_as_percent_of_their_mean_size": 64.3}}}, {"quantity": "the saddle's energy from the gas, in eV", "methods_and_checks": ["Plane-wave PAW DFT on slabs in the DFT code, with no zero-point terms. A learned potential proposed the structures, r²SCAN+rVV10 converged them, and any other method is a single point on those. This sort of step missed our check against measurements. Against 3 measured activation energies of hydrides' and HCl's sticking on Si(001) and Ge(001), with zero-point terms added and the lowest of our mechanisms for each, r²SCAN+rVV10 was off by 0.33 eV on average (98% of their mean size), and too low in each. On the same structures the error was 0.26 eV (77%) in HSE06-D3(BJ), 0.21 eV (62%) in rev-vdW-DF2, 0.19 eV (57%) in RPBE. An apparent activation energy of sticking is only a rough measure of the saddle's energy from the gas. RPBE has no dispersion term, so can put a state that dispersion binds, as it does a large adsorbed molecule, far too high. The methods' agreement is therefore also counted without it. A value “on a cluster” is a hybrid's on the slab, corrected to the named method on a cluster that is cut from it, and so isn't independent of that hybrid's."], "members": [{"member": "Br", "r²SCAN+rVV10": -0.27, "HSE06-D3(BJ)": -0.51, "rev-vdW-DF2": -0.25, "RPBE": 0.75, "ωB97M-V on a cluster": -0.35}, {"member": "Cl", "r²SCAN+rVV10": -0.3, "HSE06-D3(BJ)": -0.52, "rev-vdW-DF2": -0.3, "RPBE": 0.58, "ωB97M-V on a cluster": -0.36}, {"member": "H", "r²SCAN+rVV10": -0.18, "HSE06-D3(BJ)": -0.39, "rev-vdW-DF2": -0.19, "RPBE": 0.43, "ωB97M-V on a cluster": -0.29}], "agreement": {"margin": 0.03, "all methods but RPBE and ωB97M-V on a cluster": {"on_each_member's_sign": {"agree": 3, "disagree": 0}, "on_each_pair's_order": {"agree": 2, "disagree": 0, "too_close_to_tell": 1}}, "all methods": {"on_each_member's_sign": {"agree": 0, "disagree": 3}, "on_each_pair's_order": {"agree": 0, "disagree": 2, "too_close_to_tell": 1}}, "HSE06-D3(BJ) against r²SCAN+rVV10": {"on_each_member's_sign": {"agree": 3, "disagree": 0}, "on_each_pair's_order": {"agree": 2, "disagree": 0, "too_close_to_tell": 1}, "mean_difference": -0.223, "mean_absolute_difference_as_percent_of_the_mean_size": 89.3, "mean_absolute_difference_in_changes_between_members_as_percent_of_their_mean_size": 25.0}, "rev-vdW-DF2 against r²SCAN+rVV10": {"on_each_member's_sign": {"agree": 3, "disagree": 0}, "on_each_pair's_order": {"agree": 2, "disagree": 0, "too_close_to_tell": 1}, "mean_difference": 0.00333, "mean_absolute_difference_as_percent_of_the_mean_size": 4.0, "mean_absolute_difference_in_changes_between_members_as_percent_of_their_mean_size": 25.0}, "RPBE against r²SCAN+rVV10": {"on_each_member's_sign": {"agree": 0, "disagree": 3}, "on_each_pair's_order": {"agree": 0, "disagree": 2, "too_close_to_tell": 1}, "mean_difference": 0.837, "mean_absolute_difference_as_percent_of_the_mean_size": 334.7, "mean_absolute_difference_in_changes_between_members_as_percent_of_their_mean_size": 341.7}, "ωB97M-V on a cluster against r²SCAN+rVV10": {"on_each_member's_sign": {"agree": 3, "disagree": 0}, "on_each_pair's_order": {"agree": 2, "disagree": 0, "too_close_to_tell": 1}, "mean_difference": -0.0833, "mean_absolute_difference_as_percent_of_the_mean_size": 33.3, "mean_absolute_difference_in_changes_between_members_as_percent_of_their_mean_size": 41.7}}}, {"quantity": "the adsorption energy, in eV", "methods_and_checks": ["Plane-wave PAW DFT on slabs in the DFT code, with no zero-point terms. A learned potential proposed the structures, r²SCAN+rVV10 converged them, and any other method is a single point on those. This sort of step missed our check against measurements. Against 3 measured activation energies of hydrides' and HCl's sticking on Si(001) and Ge(001), with zero-point terms added and the lowest of our mechanisms for each, r²SCAN+rVV10 was off by 0.33 eV on average (98% of their mean size), and too low in each. On the same structures the error was 0.26 eV (77%) in HSE06-D3(BJ), 0.21 eV (62%) in rev-vdW-DF2, 0.19 eV (57%) in RPBE. An apparent activation energy of sticking is only a rough measure of the saddle's energy from the gas. RPBE has no dispersion term, so can put a state that dispersion binds, as it does a large adsorbed molecule, far too high. The methods' agreement is therefore also counted without it. A value “on a cluster” is a hybrid's on the slab, corrected to the named method on a cluster that is cut from it, and so isn't independent of that hybrid's."], "members": [{"member": "Br", "r²SCAN+rVV10": -0.58, "HSE06-D3(BJ)": -0.78, "rev-vdW-DF2": -0.57, "RPBE": 0.37, "ωB97M-V on a cluster": -0.77}, {"member": "Cl", "r²SCAN+rVV10": -0.6, "HSE06-D3(BJ)": -0.78, "rev-vdW-DF2": -0.6, "RPBE": 0.23, "ωB97M-V on a cluster": -0.76}, {"member": "H", "r²SCAN+rVV10": -0.36, "HSE06-D3(BJ)": -0.52, "rev-vdW-DF2": -0.38, "RPBE": 0.15, "ωB97M-V on a cluster": -0.5}], "agreement": {"margin": 0.03, "all methods but RPBE and ωB97M-V on a cluster": {"on_each_member's_sign": {"agree": 3, "disagree": 0}, "on_each_pair's_order": {"agree": 2, "disagree": 0, "too_close_to_tell": 1}}, "all methods": {"on_each_member's_sign": {"agree": 0, "disagree": 3}, "on_each_pair's_order": {"agree": 0, "disagree": 2, "too_close_to_tell": 1}}, "HSE06-D3(BJ) against r²SCAN+rVV10": {"on_each_member's_sign": {"agree": 3, "disagree": 0}, "on_each_pair's_order": {"agree": 2, "disagree": 0, "too_close_to_tell": 1}, "mean_difference": -0.18, "mean_absolute_difference_as_percent_of_the_mean_size": 35.1, "mean_absolute_difference_in_changes_between_members_as_percent_of_their_mean_size": 16.7}, "rev-vdW-DF2 against r²SCAN+rVV10": {"on_each_member's_sign": {"agree": 3, "disagree": 0}, "on_each_pair's_order": {"agree": 2, "disagree": 0, "too_close_to_tell": 1}, "mean_difference": -0.00333, "mean_absolute_difference_as_percent_of_the_mean_size": 1.9, "mean_absolute_difference_in_changes_between_members_as_percent_of_their_mean_size": 12.5}, "RPBE against r²SCAN+rVV10": {"on_each_member's_sign": {"agree": 0, "disagree": 3}, "on_each_pair's_order": {"agree": 0, "disagree": 2, "too_close_to_tell": 1}, "mean_difference": 0.763, "mean_absolute_difference_as_percent_of_the_mean_size": 148.7, "mean_absolute_difference_in_changes_between_members_as_percent_of_their_mean_size": 183.3}, "ωB97M-V on a cluster against r²SCAN+rVV10": {"on_each_member's_sign": {"agree": 3, "disagree": 0}, "on_each_pair's_order": {"agree": 2, "disagree": 0, "too_close_to_tell": 1}, "mean_difference": -0.163, "mean_absolute_difference_as_percent_of_the_mean_size": 31.8, "mean_absolute_difference_in_changes_between_members_as_percent_of_their_mean_size": 20.8}}}, {"quantity": "the reaction energy, in eV", "methods_and_checks": ["Plane-wave PAW DFT on slabs in the DFT code, with no zero-point terms. A learned potential proposed the structures, r²SCAN+rVV10 converged them, and any other method is a single point on those. This sort of step missed our check against measurements. Against 3 measured activation energies of hydrides' and HCl's sticking on Si(001) and Ge(001), with zero-point terms added and the lowest of our mechanisms for each, r²SCAN+rVV10 was off by 0.33 eV on average (98% of their mean size), and too low in each. On the same structures the error was 0.26 eV (77%) in HSE06-D3(BJ), 0.21 eV (62%) in rev-vdW-DF2, 0.19 eV (57%) in RPBE. An apparent activation energy of sticking is only a rough measure of the saddle's energy from the gas. RPBE has no dispersion term, so can put a state that dispersion binds, as it does a large adsorbed molecule, far too high. The methods' agreement is therefore also counted without it. A value “on a cluster” is a hybrid's on the slab, corrected to the named method on a cluster that is cut from it, and so isn't independent of that hybrid's."], "members": [{"member": "Br", "r²SCAN+rVV10": -1.99, "HSE06-D3(BJ)": -2.2, "rev-vdW-DF2": -1.78, "RPBE": -0.61, "ωB97M-V on a cluster": -2.09}, {"member": "Cl", "r²SCAN+rVV10": -2.16, "HSE06-D3(BJ)": -2.35, "rev-vdW-DF2": -1.97, "RPBE": -0.93, "ωB97M-V on a cluster": -2.24}, {"member": "H", "r²SCAN+rVV10": -2.49, "HSE06-D3(BJ)": -2.73, "rev-vdW-DF2": -2.35, "RPBE": -1.51}], "agreement": {"margin": 0.03, "all methods but RPBE and ωB97M-V on a cluster": {"on_each_member's_sign": {"agree": 3, "disagree": 0}, "on_each_pair's_order": {"agree": 3, "disagree": 0}}, "all methods": {"on_each_member's_sign": {"agree": 3, "disagree": 0}, "on_each_pair's_order": {"agree": 3, "disagree": 0}}, "HSE06-D3(BJ) against r²SCAN+rVV10": {"on_each_member's_sign": {"agree": 3, "disagree": 0}, "on_each_pair's_order": {"agree": 3, "disagree": 0}, "mean_difference": -0.213, "mean_absolute_difference_as_percent_of_the_mean_size": 9.6, "mean_absolute_difference_in_changes_between_members_as_percent_of_their_mean_size": 10.0}, "rev-vdW-DF2 against r²SCAN+rVV10": {"on_each_member's_sign": {"agree": 3, "disagree": 0}, "on_each_pair's_order": {"agree": 3, "disagree": 0}, "mean_difference": 0.18, "mean_absolute_difference_as_percent_of_the_mean_size": 8.1, "mean_absolute_difference_in_changes_between_members_as_percent_of_their_mean_size": 14.0}, "RPBE against r²SCAN+rVV10": {"on_each_member's_sign": {"agree": 3, "disagree": 0}, "on_each_pair's_order": {"agree": 3, "disagree": 0}, "mean_difference": 1.2, "mean_absolute_difference_as_percent_of_the_mean_size": 54.1, "mean_absolute_difference_in_changes_between_members_as_percent_of_their_mean_size": 80.0}, "ωB97M-V on a cluster against r²SCAN+rVV10": {"on_each_member's_sign": {"agree": 2, "disagree": 0}, "on_each_pair's_order": {"agree": 1, "disagree": 0}, "mean_difference": -0.09, "mean_absolute_difference_as_percent_of_the_mean_size": 4.3, "mean_absolute_difference_in_changes_between_members_as_percent_of_their_mean_size": 11.8}}}]}